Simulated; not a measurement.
{"formula": "La2Pt4AgSb3", "space_group": "P-4m2", "property": "optical response and colour of a metal", "method": {"name": "r²SCAN", "program": "dft", "known_error": "In our tests on 21 metals, its reflectance near 633 nm missed the measured one by 4 percentage points in the median, but by 19 to 28 in copper, TiN and AuAl₂, and in an earlier test by 38 in VN."}, "notes": ["The spectrum is that of independent particles, without local fields or spin–orbit coupling. The free electrons' damping isn't calculated, but taken as 0.1 eV. The transitions between bands are smeared by 0.1 eV, and their lifetimes, which would smooth peaks and dips, are left out.", "A reflectance is a flat surface's at normal incidence, and the colour is that of its mirror reflection in daylight. They and ε are means over polarisations. The film is free-standing and has that mean ε, and the sunlight is AM1.5G. The sphere is far smaller than the wavelength, and a value for a range is a mean over photon energy.", "r²SCAN misplaces the f levels of La, so the transitions from or to them are unreliable.", "The lowest plasmon is taken as the first energy at which ε₁ rises through zero with an ε₂ under 2, or under 5 if that zero is sharp. The strongest peak of energy loss can lie far higher. Over 8 eV ε₁ often grazes zero, so the plasmon can be many eV wide, and another zero could have counted. Its energy hasn't been tested against measurement."], "structure": {"cell": {"a": 4.62, "c": 10.497}, "sites": [["La", "2g", 0, 0.5, 0.2431], ["Pt", "1a", 0, 0, 0], ["Pt", "1b", 0.5, 0.5, 0], ["Pt", "2g", 0, 0.5, 0.6274], ["Ag", "1c", 0.5, 0.5, 0.5], ["Sb", "1d", 0, 0, 0.5], ["Sb", "2g", 0, 0.5, 0.8713]], "relaxed_in": "r²SCAN", "starting_structure": "a calculated one from the Alexandria database"}, "values": {"unscreened_plasma_energy_of_free_electrons_eV": 3.59, "least_unscreened_plasma_energy_over_polarisations_eV": 2.21, "polarisation_of_plasmon_and_onset": "across c", "lowest_plasmon_eV": 12.24, "interband_onset_eV": null, "reflectance_percent": {"450 nm": 47, "550 nm": 46, "633 nm": 46, "650 nm": 47}, "permittivity_at_633_nm": {"ε1": 4.3, "ε2": 15}, "interband_ε2": {"0.5 eV": 55, "0.75 eV": 35, "1 eV": 21, "1.25 eV": 18, "1.5 eV": 17, "2 eV": 15, "3 eV": 12, "5 eV": 7.4}, "colour_CIELAB": {"L*": 74, "a*": 0, "b*": 0, "C*": 0}, "sunlight_absorbed_by_an_opaque_piece_percent": 49, "daylight_through_a_10_nm_film_percent": 29, "width_of_hyperbolic_range_eV": 0.0, "absorption_of_a_small_sphere_in_water_um2_per_um3": {"400 to 700 nm": 16, "700 to 1350 nm": 7.1}, "mean_interband_ε2_from_800_to_2500_nm": 28}, "ground_state": {"method": "r²SCAN", "program": "dft", "energy_above_hull_meV_per_atom": 33, "magnetic_order": "none"}, "notes_on_the_results": {"notes": ["The free electrons' plasma energy is 3.59 eV (4.1 across c and 2.2 along c). The plasmon is given for light polarised across c, where the crystal conducts best. That polarisation's ε₁ first rises through zero at 1.13 eV, but with an ε₂ of 15 that is too damped to count as a plasmon. The lowest zero that is sharp, or has little loss, is the plasmon at 12.24 eV.", "Up to 8 eV, the mean ε₂ of the transitions between bands has a local peak of 56 at 0.5 eV. For light polarised across c, the ε₂ of the transitions between bands is already over 1 at 0.3 eV, the lowest energy that is looked at, so no onset is given. A clear window, in which it stays under 1 just above the plasmon, is looked for only where the plasmon lies under 5 eV.", "At 633 nm, by axis, ε is 6.6 + 17i across c and −0.17 + 13i along c.", "The absorption of a small sphere of it in water has no strong, clear peak between 0.5 and 5 eV, but rises to 56 μm² per μm³ by 5 eV. The sphere's plasmon needs ε₁ near −3.5 and a small ε₂.", "From 1.13 eV to 1.97 eV, ε₁ is negative for one polarisation and positive for another, and that is the widest of several such stretches. But to count as hyperbolic it has to be larger in size than ε₂ in both, and no such range is 0.05 eV wide. Within that stretch it comes nearest at 1.72 eV, where ε is 7.7 + 16i across c and −5.2 + 16i along c."]}, "run_times": {"this_property": ["r²SCAN single point with independent-particle optics (10 atoms, 294 k-points, 147-point k-mesh for the optics, 189 bands, k·p interpolation between the k-points): 2.0 min on 4 vCPUs (AMD EPYC)."]}}